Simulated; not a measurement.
{"formula": "Cs3Sr2F7", "space_group": "I4/mmm", "property": "electric field gradients and quadrupole couplings", "method": {"name": "r²SCAN", "program": "dft", "known_error": "In our tests on 74 crystals, 83 quadrupole couplings of various elements lay typically 10% from the measured ones, and within 25% four times in five, though small ones can be far off."}, "notes": ["The gradients are for atoms at rest. Vzz is the tensor's principal value of largest size. A coupling is the size of eQVzz/h, for the isotope's tabulated quadrupole moment Q (Stone, IAEA, INDC(NDS)-0833, 2021). A site's number counts its element's sites in the structure's order.", "The remaining notes are on the crystal's structure and ground state.", "The gap of a halide in r²SCAN is typically 25 to 35% too narrow, by our tests."], "values": {"sites": {"Cs1": {"Vzz_1e21_V_per_m2": 0.93, "asymmetry": 0.0, "Vzz_axis": "along c", "isotope": "133Cs", "quadrupole_coupling_size_MHz": 0.077, "highest_NQR_line_MHz": 0.017}, "Cs2": {"Vzz_1e21_V_per_m2": -6.49, "asymmetry": 0.0, "Vzz_axis": "along c (towards a neighbouring F)", "isotope": "133Cs", "quadrupole_coupling_size_MHz": 0.539, "highest_NQR_line_MHz": 0.115}, "Sr": {"Vzz_1e21_V_per_m2": -0.137, "asymmetry": 0.0, "isotope": "87Sr", "quadrupole_coupling_size_MHz": 1.01, "highest_NQR_line_MHz": 0.168}, "F1": {"Vzz_1e21_V_per_m2": -0.55, "asymmetry": 0.0}, "F2": {"Vzz_1e21_V_per_m2": -1.15, "asymmetry": 0.0}, "F3": {"Vzz_1e21_V_per_m2": -0.69, "asymmetry": 0.3}}}, "structure": {"cell": {"a": 4.751, "c": 24.389}, "sites": [["Cs", "2a", 0, 0, 0], ["Cs", "4e", 0, 0, 0.1869], ["Sr", "4e", 0, 0, 0.4018], ["F", "2b", 0, 0, 0.5], ["F", "4e", 0, 0, 0.3039], ["F", "8g", 0, 0.5, 0.0964]], "relaxed_in": "r²SCAN", "starting_structure": "a calculated one, made by putting other elements into a structure from the Materials Project or the Crystallography Open Database and relaxing it with the learned potential PET-OMat"}, "ground_state": {"method": "r²SCAN", "program": "dft", "energy_above_hull_meV_per_atom": 18, "magnetic_order": "none"}, "run_times": {"this_property": ["r²SCAN single point with electric field gradients (12 atoms, 128 k-points): 14 s on 4 vCPUs (Intel Xeon)."]}}